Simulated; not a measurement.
{"formula": "Ti4Ir5In", "space_group": "P4/mmm", "property": "Mössbauer parameters", "of": {"nucleus": "193Ir"}, "method": {"name": "r²SCAN", "program": "dft", "known_error": "These runs use's own PAW data, which differ from the ground state's."}, "notes": ["Spin–orbit coupling is left out, which can move the gradients at and beside Ir and In. In our tests it moved some heavy elements' by next to nothing, and Bi's in Bi₂Se₃ by over half."], "structure": {"cell": {"a": 3.212, "c": 14.89}, "sites": [["Ti", "2g", 0, 0, 0.0974], ["Ti", "2g", 0, 0, 0.2956], ["Ir", "1c", 0.5, 0.5, 0], ["Ir", "2h", 0.5, 0.5, 0.1946], ["Ir", "2h", 0.5, 0.5, 0.3878], ["In", "1b", 0, 0, 0.5]], "relaxed_in": "r²SCAN", "starting_structure": "a calculated one from the Alexandria database"}, "values": {"sites": {"Ir1": {"isomer_shift_mm_per_s": 1.43, "quadrupole_splitting_mm_per_s": -2.56, "Vzz_1e21_V_per_m2": -16.6, "asymmetry": 0, "Vzz_axis": "along c (towards a neighbouring Ir)"}, "Ir2": {"isomer_shift_mm_per_s": 1.27, "quadrupole_splitting_mm_per_s": -2.42, "Vzz_1e21_V_per_m2": -15.7, "asymmetry": 0, "Vzz_axis": "along c (towards a neighbouring Ir)"}, "Ir3": {"isomer_shift_mm_per_s": 0.36, "quadrupole_splitting_mm_per_s": -0.58, "Vzz_1e21_V_per_m2": -3.76, "asymmetry": 0, "Vzz_axis": "along c (towards a neighbouring Ir)"}}, "mean_isomer_shift_mm_per_s": 0.94}, "ground_state": {"method": "r²SCAN", "program": "dft", "energy_above_hull_meV_per_atom": 107, "magnetic_order": "none"}, "notes_on_the_results": {"notes": ["The parameters are for atoms at rest. Velocities are for the γ ray of 73 keV. The splitting has the sign of eQVzz, for the ground level's tabulated quadrupole moment Q of +751 mb (Stone, IAEA, INDC(NDS)-0833, 2021). A site's number counts its element's sites in the structure's order.", "By Löwdin's projections in the DFT code, Ir1's d orbitals hold 8.02 electrons, and dxy + dx²−y² − (dxz + dyz)/2 − dz² is +0.08, with z along the axis of Vzz; Ir2's d orbitals hold 8.02 electrons, and dxy + dx²−y² − (dxz + dyz)/2 − dz² is +0.08, with z along the axis of Vzz; Ir3's d orbitals hold 8.13 electrons, and dxy + dx²−y² − (dxz + dyz)/2 − dz² is +0.08, with z along the axis of Vzz. These counts move charge from anions to cations, so they compare only between sites with like neighbours, and to about 0.03 electron. A positive imbalance makes Vzz more positive, but uneven p orbitals, which aren't counted, often outweigh it.", "The isomer shift is against Ir metal, from the density at the nucleus by a straight line that is fitted to the measured shifts of 7 sites. So few sites make the known error itself unsure, and five of them are complex ions, which we calculated in salts of our own choice."]}, "run_times": {"this_property": ["r²SCAN single point with electric field gradients (10 atoms, 2,592 k-points): 93 s on 4 vCPUs (Intel Xeon).", "r²SCAN single point with electric field gradients on a coarser k-mesh as a check (10 atoms, 1,176 k-points): 35 s on 4 vCPUs (Intel Xeon).", "r²SCAN single point (10 atoms, 576 k-points): 48 s on 4 vCPUs (Intel Xeon).", "Together these used 12 vCPU-minutes."]}}